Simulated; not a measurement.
{"formula": "LaAuSb", "space_group": "P6_3/mmc", "property": "Seebeck coefficient against doping and temperature", "of": {"carriers": "electrons"}, "method": {"name": "Boltzmann equation at a constant relaxation time, on r²SCAN's bands with spin–orbit coupling and without rVV10", "program": "The DFT code and BoltzTraP2 26.3.1", "known_error": "In our tests on six undoped semimetals at 300 K, it had the wrong sign in four, and missed the measured coefficients by 9 to 177 μV/K. In later tests with the DFT code on ScAs and WSi₂, whose bands overlap by over 1 eV, it had the right signs, and missed their small coefficients by up to 7 μV/K. Our only test on a doped crystal whose bands overlap by over 0.1 eV in r²SCAN was Cu₃SbSe₄, which is really a semiconductor, and there it missed measured coefficients by up to 340 μV/K. Our checks add no k-points between the lines that a note describes, so a value can occasionally be off by several times what they show, above all where many bands cross near an edge, as in a supercell."}, "notes": ["Each mass is that of one parabolic band with as many electrons and the same conductivity or Seebeck coefficient. Those are of the electrons alone, and count the undoped crystal's own among them.", "The values without an axis are for grains of all orientations side by side.", "While one sign of carrier conducts, the coefficient depends on how the relaxation time changes with energy, and not on its length. The second set of values has scattering in proportion to the density of states, which in doped crystals missed measurements by more, nearly always falling short, and sometimes had the wrong sign. Among undoped semimetals it had the measured sign in CoSi, NbP, NbAs, TaAs and ScAs, but on r²SCAN's bands not in Fe₂VAl.", "Doping only moves the Fermi level in the static crystal's bands, which is crude at 10²¹ per cm³. Phonon drag and polarons are left out, and whether the crystal can be so doped or so heated isn't calculated."], "caution": "Some of these results are doubtful; see the notes after them.", "values": {"net_doping_per_cm3": [1e+18, 1e+19, 1e+20, 1e+21], "seebeck_coefficient_microvolt_per_K": {"300 K": [35, 30, -42, -36], "600 K": [13, 8, -37, -69], "900 K": [-3, -5, -35, null]}, "seebeck_coefficient_with_scattering_by_density_of_states_microvolt_per_K": {"300 K": [-9, -7, 18, 18], "600 K": [9, 10, 17, 36], "900 K": [15, 16, 20, 41]}, "seebeck_coefficient_by_axis_microvolt_per_K": {"a": {"300 K": [36, 32, -34, -33], "600 K": [16, 13, -31, -65], "900 K": [1, -2, -30, -87]}, "c": {"300 K": [30, 17, -66, null], "600 K": [-3, -9, -58, null], "900 K": [null, null, null, null]}}, "conductivity_over_relaxation_time_1e18_per_ohm_m_s": {"300 K": [10, 9.9, 12, 39], "600 K": [13, 13, 13, 38], "900 K": [16, 16, 16, 35]}, "conductivity_over_relaxation_time_by_axis_1e18_per_ohm_m_s": {"a": {"300 K": [13, 12, 13, 46], "600 K": [15, 15, 15, 43], "900 K": [19, 19, 19, 40]}, "c": {"300 K": [5.3, 5.2, 8.7, 26], "600 K": [7.9, 7.9, 9.2, null], "900 K": [10, 10, 11, null]}}, "undoped_seebeck_coefficient_microvolt_per_K": {"300 K": 36, "600 K": 13, "900 K": -2}, "undoped_seebeck_coefficient_with_scattering_by_density_of_states_microvolt_per_K": {"300 K": -9, "600 K": 9, "900 K": 15}, "undoped_seebeck_coefficient_by_axis_microvolt_per_K": {"a": {"300 K": 37, "600 K": 17, "900 K": 1}, "c": {"300 K": 32, "600 K": -2, "900 K": null}}, "undoped_conductivity_over_relaxation_time_1e18_per_ohm_m_s": {"300 K": 10, "600 K": 13, "900 K": 16}, "undoped_conductivity_over_relaxation_time_by_axis_1e18_per_ohm_m_s": {"a": {"300 K": 13, "600 K": 15, "900 K": 19}, "c": {"300 K": 5.4, "600 K": 7.9, "900 K": 10}}, "undoped_carriers_of_each_sign_per_cm3": {"300 K": 3.2e+19, "600 K": 5.9e+19, "900 K": 1e+20}, "fermi_level_above_the_conduction_band_bottom_eV": {"300 K": [0.14, 0.15, 0.23, 0.45], "600 K": [0.15, 0.15, 0.21, 0.43], "900 K": [0.14, 0.14, 0.18, 0.4]}, "conductivity_mass_in_electron_masses": {"300 K": [0.19, 0.19, 0.26, 0.71], "600 K": [0.27, 0.27, 0.33, 0.75], "900 K": [0.4, 0.4, 0.45, 0.81]}, "seebeck_mass_in_electron_masses": {"300 K": [0.3, 0.31, 0.43, 1.2], "600 K": [0.42, 0.42, 0.5, 1.2], "900 K": [0.59, 0.6, 0.66, null]}, "highest_power_factor_over_relaxation_time_1e10_W_per_m_K2_s": {"300 K": 5.1, "600 K": null, "900 K": null}, "doping_at_that_power_factor_per_cm3": {"300 K": 1e+21, "600 K": null, "900 K": null}, "seebeck_coefficient_at_that_power_factor_microvolt_per_K": {"300 K": -36, "600 K": null, "900 K": null}, "overlap_of_these_bands_eV": 0.19}, "structure": {"cell": {"a": 4.662, "c": 16.991}, "sites": [["La", "2a", 0, 0, 0], ["La", "2b", 0, 0, 0.25], ["Au", "4f", "1/3", "2/3", 0.1611], ["Sb", "4f", "1/3", "2/3", 0.6115]], "relaxed_in": "r²SCAN+rVV10", "starting_structure": "a measured one from the Crystallography Open Database"}, "ground_state": {"method": "r²SCAN+rVV10", "program": "dft", "energy_above_hull_meV_per_atom": 4, "magnetic_order": "none"}, "notes_on_the_results": {"notes": ["The undoped crystal's own electrons and holes change the coefficient by 10 μV/K or more up to 10²⁰ per cm³ at 300 K, up to 10²⁰ at 600 K and up to 10²⁰ at 900 K, and the second set's often at heavier doping and lower temperature too. Those values, of which some even have their sign reversed, hang on the overlap, and on giving electrons and holes the same relaxation time. r²SCAN can close a real gap.", "The bands have an overlap of 0.19 eV, against an overlap of 0.21 eV without spin–orbit coupling. A narrow gap or an overlap can change much with the method, and these results with it. r²SCAN puts empty f bands too low and filled ones too high, so these results would be unreliable if the narrow f bands of La lay near a band edge, which this calculation doesn't tell.", "The sums count the calculated bands' states within 1.2 eV of the band edges, with BoltzTraP2's limit on the Fermi function's argument (fd._FD_XMAX) set to 60. For the second set, our script finds the mean squared velocity at each energy in bins of 0.005 meV, on up to eight randomly shifted k-meshes.", "BoltzTraP2 interpolated the bands from 394 k-points that symmetry leaves distinct, and misses further points near the edges by about 2 meV. The crystal's lattice planes lie up to 17.0 Å apart, so each k-point near a band edge was put on a line of 12 across the zone, at right angles to those planes. As a check, the sums were repeated with lines of half as many, and with a Fourier series that is smoother from one line to the next, and on a coarser mesh of the interpolated bands, each time with other random shifts. That changes the given tables of Seebeck coefficients and conductivities by 4% or less, with a coefficient's size taken as at least 86 μV/K and at most 500. Any that it changes by over 5%, or doesn't give, is null, as is an axis's coefficient wherever its conductivity is. So is any mass or power factor that rests on one, or itself changes by over 10%, or whose best doping isn't settled.", "If the real crystal has a gap, even HSE06 may leave it too narrow or closed, since the structure was relaxed without one, which can move the bonds that set it.", "The undoped values hang on the overlap, and the coefficient above all on the assumption that electrons and holes have the same relaxation time. At 300 and 900 K the two sets disagree even in its sign, so the bands alone don't settle it.", "The highest power factor is sought among the dopings of 10¹⁷ to 10²¹ per cm³ that give the coefficient the carriers' own sign, and leave the Fermi level within 0.5 eV of the overlap. At 300 K it is still rising at one of those limits. At 300 K its coefficient is under 100 μV/K in size, so the carriers' own conduction of heat would leave a poor thermoelectric."]}, "run_times": {"this_property": ["r²SCAN single point, 3 runs (12 atoms): from 11 s (50 k-points) to 30 s (363 k-points) on 4 vCPUs (AMD EPYC), summing to 58 s.", "r²SCAN single point with band energies, 2 runs (12 atoms, 243 k-points): 15 s (bands at 78 k-points) and 28 s (bands at 218 k-points) on 16 vCPUs (AMD EPYC).", "r²SCAN single point with band energies, 2 runs (12 atoms, 243 k-points): 22 s (bands at 23 k-points) and 22 s (bands at 18 k-points) on 4 vCPUs (AMD EPYC).", "r²SCAN+SOC single point with band energies, 6 runs (12 atoms, 243 k-points): from 33 s (bands at 20 k-points) to 3.3 min (bands at 134 k-points) on 16 vCPUs, summing to 8.7 min.", "BoltzTraP2, band interpolation and Boltzmann transport, 4 runs (12 atoms, 16 bands): from 26 s (394 irreducible k-points) to 58 s (316 irreducible k-points) on 4 vCPUs (Intel Xeon), summing to 3.0 min.", "Together these used 2.8 vCPU-hours."]}}